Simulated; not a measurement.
{"title": "A matched pair for the selective deposition of Mo: MoCl₅, with Si(nBu)(OH)₃ as the inhibitor, on Mo(110) and on SiO₂", "precursor": "MoCl₅ [molybdenum pentachloride]", "inhibitor": "Si(nBu)(OH)₃ [butyltrihydroxysilane]", "co-reactant": "H₂ [hydrogen]", "series": ["Selective deposition: MoCl₅ [molybdenum pentachloride], after each inhibitor, on two surfaces. The first is bare Mo(110), and the second is amorphous SiO₂ with 4.1 OH per nm²"], "method": "Plane-wave PAW DFT, on periodic slabs. Learned potentials quenched any glass and proposed the poses and paths, and r²SCAN+rVV10 refined the lowest, so it gives the structures, bond lengths and charges. The other functionals' energies are single points on those structures, with hybrids only where the slab has a gap. A lower pose or path may exist, and only a few sorts of first reaction were searched. On a layer those were up to three sorts at what is left of the surface, and one attack on the inhibitor.", "known_errors": "Such calculations failed our test of whether they predict a measured selectivity. A kinetic rule, which we fixed beforehand, turned their energies into a call of growth on one surface, on the other, or with no selectivity. It was right for 22 of 50 published cases (44%), where always saying “no selectivity” is right for 25. Of the 25 selective cases it got 6 and had 3 backwards, and it called 9 of the other 25 selective. Where all the functionals agreed it was right for 19 of 38. On 24 further cases it got 11, as does that same guess. This tests the slabs, the energies and that rule together, and says nothing of any one energy's accuracy. The simpler comparisons of rates that are given here weren't tested themselves, and neither they nor the methods' agreement should be read as a forecast of whether or where a film grows. Each surface is one small, ideal patch, which is taken to stay as it is. A rate is that of the most reactive site that was found, however scarce, so a face with few such sites can seem as reactive as one with many. Steps, grain boundaries, dirt, later reactions, the precursor's decomposition in the gas and the growth of nuclei are left out, so a ratio of first steps' rates isn't a film's selectivity. This method's transition states missed our check against measurements: r²SCAN+rVV10 put 18 of 19, mostly of small molecules on silicon and metals, lower against the gas than experiments do, and was off by 0.38 eV on average (76% of their mean size, or 3.7 decades in a rate at 250 °C), and rev-vdW-DF2 by 0.30 eV (59%). A second check judged r²SCAN+rVV10's mean errors by pass marks that we fixed beforehand. Its measurements are mostly of small molecules, and its desorptions mostly of weakly bound ones, near 200 K. The 55 free-energy barriers to desorption from metals were 22% off, mostly too high, which passes, but is no better than guessing one value for all (rev-vdW-DF2 was 30% off, mostly too low, and misses). Without Au and Ag r²SCAN+rVV10's error is 32%, which would miss. The 31 on bare oxides and graphite were 18% off, which passes (rev-vdW-DF2 was 29% off, and misses). The 20 prefactors of desorption were 1.5 decades off, mostly too high, which only just passes, but is no better than guessing one value for all. The 16 free-energy barriers to a first reaction on metals were 26% off, mostly too low, which misses (rev-vdW-DF2 was 26% off, mostly too low, and misses). The 14 free-energy barriers to a layer's decomposition on metals were 51% off, mostly too high, which misses, and is no better than guessing one value for all (rev-vdW-DF2 was 50% off, and misses). The worst was four times too high, in a perfect layer that left its fragments no free site, and 3 more layers gave no value. The 10 chances that a precursor reacts at a collision were 4.2 decades off, too high in 8, which misses, and is no better than guessing one value for all (rev-vdW-DF2 was 4.0 decades off, too high in 8, and misses). About half of those references are our estimates from the dose that saturates a face, whereas the calculation is for its best site. The 12 chances that H₂ or CH₄ reacts at a collision with a metal were 1.6 decades off, too high in 12, which passes (rev-vdW-DF2 was 1.0 decades off, too high in 10, and passes). The 43 full layers' densities were 27% off, which misses. On metals the outcome was right for 42 of 43 molecules that react on heating, and 18 of 27 that leave whole, which misses. Another 5 of its slowest cases hadn't ended. No rate was checked for a precursor of Mo, Ru or Hf, on a native oxide, or for any precursor on a layer. The SiO₂ slab isn't in its lowest form. The values here count from the slab as it was prepared, unless they say otherwise.", "definitions": "Energies are electronic ones, in eV, with no zero-point term. A binding energy, a top and a reaction energy count from the surface and the molecule apart, and are negative where they lie lower. A reaction's top is its highest saddle, or what stands in for one, and its products may lie higher still. Its barrier is that top above the whole molecule's bound state, as it's given. No barrier was searched between that state and the gas or a path's start, so the desorption barrier is taken as the binding's size. A reaction's values are those of the site where its path was followed, and its product may lie lower at another. A table of the fastest reaction's rates takes each method's own fastest at each temperature. But on a layer each reaction's way in from the gas was followed too, and gives the top where it's the harder step. A layer's loss counts from the intact layer, with any co-reactant apart. It's that of one of the better-held molecules, so a weaker one may go sooner, and the last ones later. A method that has no value for it is given r²SCAN+rVV10's in the fates. Those and the uptakes are a freshly dosed layer's, before any co-reactant. A star marks what is bound to the surface, and ·H a molecule or ligand that has taken up a hydrogen.", "rates": {"about": "Rates are by transition-state theory, from each named method's energies on r²SCAN+rVV10's structures, with a value for each temperature. The spread is the range of the methods' logarithms. rev-vdW-DF2 and optB88-vdW are close kin, so their agreement shows little. Gases are ideal, with their translation, rigid rotation, symmetry number and spin. Calculated vibrations are r²SCAN+rVV10's harmonic ones, of the whole molecule and of the surface's light atoms that it engages. A small imaginary one counts as real, and any under 50 cm⁻¹ is raised to that. Vibrations from the clean face are r²SCAN+rVV10's harmonic ones for the same sort of state without the inhibitor, so they leave out any entropy that crowding takes. Estimated vibrations come from a rule of ours, which turns a gas's rigid motions into soft vibrations and is fitted to calculated ones, so their prefactors are only typical ones. On 919 calculated states, most of them outside that fit, it misses the free energy's thermal part by 12% on average (about 13-fold in a rate at 280 °C), and by far more with bulky ligands, so it's shifted to match a like calculated state where there is one. Every site is taken to cover 0.2 nm², to match the calculated one, to ignore its neighbours and to trap each molecule that strikes it while it's empty. Desorption follows from that by detailed balance. “At once” marks a constant over kT/h, about 10¹³ s⁻¹, where this theory fails and no spread is given. A reaction's rate is how fast an unreacted site is converted for good, if that were its only reaction. A product can fall back until its by-product leaves, or until a further step uses it up, which is assumed to take a second. Only the time that a site spends unreacted is counted, so a rate can exceed that step's. A reaction with no barrier, whose product lies below the bound molecule, is taken straight from the gas, with no wait as that molecule, so its rate is an upper limit. A layer's group that leaves as a molecule counts as lost only once it's in the gas. An H atom that splits off an arriving molecule on a metal is assumed not to return. The rate includes the wait for a molecule, so it can't exceed the collisions, and methods that all reach that limit may still differ on the barrier. Tunnelling, other conformers and a weakly bound molecule's free gliding are left out, so the spread isn't the whole error. These are single steps on an ideal face, and not rates of growth.", "celsius": [250, 400, 550], "pressures_Pa": {"precursor": 10, "inhibitor": 100, "co-reactant": 100}}, "surfaces": {"Mo(110)": {"is": "bare Mo(110)", "work_function_eV": {"r²SCAN+rVV10": 4.74}}, "SiO₂": {"is": "amorphous SiO₂ with 4.1 OH per nm²", "note": "This is one patch of 1.5 nm² of one glass, whose sites differ from each other and from other patches'. It has strained small rings, and hollows about 5 Å deep.", "slab's_band_edges_from_the_vacuum_eV": {"r²SCAN+rVV10": {"highest_filled": -8.15, "lowest_empty": -1.93}, "HSE06-D3(BJ)": {"highest_filled": -9.09, "lowest_empty": -1.75}}}}, "precursor_on_the_clean_surfaces": {"Mo(110)": {"cell": "1.12 nm², 64 atoms before the gas, 3×3 k-points and 510 eV", "doubts": ["Some of these results are doubtful; see the notes after them."], "whole_molecule": {"held_by": "4 bonds between its Mo and the face's Mo and 8 bonds between its Cl and the face's Mo", "shortest_distances_Å": {"its Mo to the face's Mo": 2.58, "its Cl to the face's Mo": 2.41}, "its_most_stretched_bond": "Mo–Cl, by 16%", "binding_energy_eV": {"r²SCAN+rVV10": -6.78, "rev-vdW-DF2": -6.31, "optB88-vdW": -6.23, "spread": "0.55 eV (8%)"}, "vibrations": "calculated", "desorption": {"log10_prefactor_per_second_at_400_C": 17.4, "log10_rate_constant_per_second": {"r²SCAN+rVV10": [-46.6, -32.3, -23.3], "rev-vdW-DF2": [-42.0, -28.8, -20.4], "optB88-vdW": [-41.3, -28.2, -19.9], "spread": [5.3, 4.1, 3.4]}}}, "fastest_reaction_by_r²SCAN+rVV10_at_400_C": {"equation": "MoCl₅ → MoCl₄* + Cl*", "doubts": ["Some of these results are doubtful; see the notes after them."], "sort": "scission of its Mo–Cl bond", "bader_charge_of_the_gas's_atoms_at_its_end_e": -2.19, "reaction_energy_eV": {"r²SCAN+rVV10": -7.56, "rev-vdW-DF2": -6.98, "optB88-vdW": -6.85, "spread": "0.71 eV (9%)"}, "vibrations": "calculated", "notes_on_the_results": {"doubts": ["No barrier was found on the path to its product, so its rate is an upper limit."]}}, "notes_on_the_results": {"doubts": ["The search for poses also met a reacted state (MoCl₅ → MoCl₃* + Cl* + Cl*) at about -7.7 eV in r²SCAN+rVV10, below the bound molecule and every product on the surface that is given. No path to it is given, so the molecule may be held more firmly than these values and rates suggest."]}}, "SiO₂": {"cell": "1.45 nm², 101 atoms before the gas, 1×1 k-points and 540 eV", "whole_molecule": {"held_by": "1 bond between its Mo and the face's O and 1 hydrogen bond between its Cl and the face's H", "shortest_distances_Å": {"its Mo to the face's O": 2.28, "its Cl to the face's H": 2.11}, "bader_charge_of_the_bound_molecule_e": -0.04, "binding_energy_eV": {"r²SCAN+rVV10": -1.08, "rev-vdW-DF2": -0.9, "optB88-vdW": -1.18, "HSE06-D3(BJ)": -1.15, "spread": "0.28 eV (26%)"}, "vibrations": "calculated", "desorption": {"log10_prefactor_per_second_at_400_C": 17.6, "log10_rate_constant_per_second": {"r²SCAN+rVV10": [8.3, 10.4, 11.7], "rev-vdW-DF2": [10.0, 11.7, 12.8], "optB88-vdW": [7.4, 9.7, 11.1], "HSE06-D3(BJ)": [7.6, 9.9, 11.3], "spread": [2.6, 2.0, 1.7]}}}, "fastest_reaction_by_r²SCAN+rVV10_at_400_C": {"equation": "O–H* + MoCl₅ → O–MoCl₄* + HCl", "doubts": ["Some of these results are doubtful; see the notes after them."], "sort": "exchange of its Cl with the face's O–H", "lengths_at_its_top_Å": {"O–H, parting": 1.83, "H–Cl, forming": 1.31, "Mo–O, forming": 1.96}, "reaction_energy_with_the_by_product_in_the_gas_eV": {"r²SCAN+rVV10": -0.2, "rev-vdW-DF2": -0.15, "optB88-vdW": -0.4, "HSE06-D3(BJ)": -0.35, "spread": "0.25 eV (125%)"}, "the_same_with_the_product_settled_to_a_lower_form_which_the_rates_do_not_use_eV": {"r²SCAN+rVV10": -0.67, "rev-vdW-DF2": -0.5, "optB88-vdW": -0.65, "HSE06-D3(BJ)": -0.72, "spread": "0.22 eV (33%)"}, "desorption_barrier_of_the_by_product_eV": {"r²SCAN+rVV10": 0.34, "rev-vdW-DF2": 0.31, "optB88-vdW": 0.4, "HSE06-D3(BJ)": 0.37, "spread": "0.09 eV (26%)"}, "vibrations": "calculated", "log10_prefactor_per_second_at_400_C": 13.3, "notes_on_the_results": {"doubts": ["Another proposed path, which might be lower, came to nothing in DFT."]}}, "other_reactions": [{"equation": "MoCl₅ → MoCl₄* + Cl*", "no_result": "DFT followed it, but its top, its product or its rate was unsound, so its values are left out. As calculated it wasn't clearly faster than those that are given, though it might be."}]}}, "inhibitor_on_the_clean_surfaces": {"Mo(110)": {"cell": "1.12 nm², 64 atoms before the gas, 3×3 k-points and 540 eV", "whole_molecule": {"held_by": "2 bonds between its Si and the face's Mo and 4 bonds between its O and the face's Mo", "shortest_distances_Å": {"its Si to the face's Mo": 2.63, "its O to the face's Mo": 2.21}, "its_most_stretched_bond": "Si–O, by 18%", "bader_charge_of_the_bound_molecule_e": -0.87, "binding_energy_eV": {"r²SCAN+rVV10": -2.02, "rev-vdW-DF2": -1.74, "optB88-vdW": -1.74, "spread": "0.28 eV (14%)"}, "vibrations": "calculated", "desorption": {"log10_prefactor_per_second_at_400_C": 20.3, "log10_rate_constant_per_second": {"r²SCAN+rVV10": [1.7, 5.9, 8.5], "rev-vdW-DF2": [4.3, 7.9, 10.2], "optB88-vdW": [4.3, 7.9, 10.1], "spread": [2.6, 2.0, 1.7]}}}, "fastest_reaction_by_r²SCAN+rVV10_at_400_C": {"equation": "Si(nBu)(OH)₃ → C₄H₁₁O₃Si* + H*, by O–H scission", "doubts": ["Some of these results are doubtful; see the notes after them."], "sort": "scission of its O–H bond", "lengths_at_its_top_Å": {"O–H, parting": 1.16}, "bader_charge_of_the_gas's_atoms_at_its_end_e": -1.28, "reaction_energy_eV": {"r²SCAN+rVV10": -3.56, "rev-vdW-DF2": -3.15, "optB88-vdW": -3.26, "spread": "0.41 eV (12%)"}, "vibrations": "calculated and estimated", "log10_prefactor_per_second_at_400_C": 14.2, "notes_on_the_results": {"doubts": ["Its reaction energy is that of a lower form of the product, to which no way was calculated."]}}, "other_reactions": [{"equation": "Si(nBu)(OH)₃ → Si(nBu)(OH)₂* + OH*", "doubts": ["Some of these results are doubtful; see the notes after them."], "r²SCAN+rVV10": {"reaction_energy_eV": -2.58}, "notes_on_the_results": {"doubts": ["At 400 °C its product mostly falls back.", "Its reaction energy is that of a lower form of the product, to which no way was calculated."]}}]}, "SiO₂": {"cell": "1.45 nm², 101 atoms before the gas, 1×1 k-points and 540 eV", "whole_molecule": {"held_by": "2 hydrogen bonds between its O and the face's H and 1 hydrogen bond between its H and the face's O", "shortest_distances_Å": {"its O to the face's H": 1.68, "its H to the face's O": 1.81}, "bader_charge_of_the_bound_molecule_e": 0.05, "binding_energy_eV": {"r²SCAN+rVV10": -1.39, "rev-vdW-DF2": -1.3, "optB88-vdW": -1.59, "HSE06-D3(BJ)": -1.47, "ωB97M-V": -1.37, "spread": "0.29 eV (21%)"}, "vibrations": "calculated", "desorption": {"log10_prefactor_per_second_at_400_C": 20.1, "log10_rate_constant_per_second": {"r²SCAN+rVV10": [7.9, 10.6, 12.3], "rev-vdW-DF2": [8.6, 11.2, 12.8], "optB88-vdW": [5.9, 9.0, 11.0], "HSE06-D3(BJ)": [7.0, 9.9, 11.8], "ωB97M-V": [8.0, 10.7, 12.4], "spread": [2.7, 2.2]}}}, "fastest_reaction_by_r²SCAN+rVV10_at_400_C": {"equation": "O–H* + Si(nBu)(OH)₃ → O–Si(nBu)(OH)₂* + H₂O", "sort": "exchange of its OH with the face's O–H", "lengths_at_its_top_Å": {"O–H, parting": 1.33, "Si–O, parting": 1.76, "H–O, forming": 1.1, "Si–O, forming": 2.14}, "reaction_energy_with_the_by_product_in_the_gas_eV": {"r²SCAN+rVV10": -0.87, "rev-vdW-DF2": -0.8, "optB88-vdW": -0.98, "HSE06-D3(BJ)": -0.97, "ωB97M-V": -0.89, "spread": "0.18 eV (21%)"}, "the_same_with_the_product_settled_to_a_lower_form_which_the_rates_do_not_use_eV": {"r²SCAN+rVV10": -1.05, "rev-vdW-DF2": -0.98, "optB88-vdW": -1.15, "HSE06-D3(BJ)": -1.14, "ωB97M-V": -1.03, "spread": "0.17 eV (16%)"}, "desorption_barrier_of_the_by_product_eV": {"r²SCAN+rVV10": 0.64, "rev-vdW-DF2": 0.59, "optB88-vdW": 0.65, "HSE06-D3(BJ)": 0.59, "ωB97M-V": 0.57, "spread": "0.08 eV (13%)"}, "vibrations": "calculated and estimated", "log10_prefactor_per_second_at_400_C": 12.2}, "other_reactions": [{"equation": "Si(nBu)(OH)₃ → C₄H₁₁O₃Si* + H*, by O–H scission, opening one of the face's Si–O bonds", "doubts": ["Some of these results are doubtful; see the notes after them."], "r²SCAN+rVV10": {"reaction_energy_eV": -1.78}, "notes_on_the_results": {"doubts": ["At 400 °C its product mostly falls back.", "Its reaction energy is that of a lower form of the product, to which no way was calculated."]}}, {"equation": "OH* + Si(nBu)(OH)₃ → C₄H₁₁O₃Si* + H₂O", "r²SCAN+rVV10": {"reaction_energy_with_the_by_product_in_the_gas_eV": -0.67}}]}}, "inhibitor_layers": {"SiO₂": {"form": "a layer of SiC₄H₁₁O₂ from Si(nBu)(OH)₃, held by Si–O bonds, in place of some of the face's H (Si(nBu)(OH)₃ + H* → SiC₄H₁₁O₂* + H₂O)", "molecules_in_the_cell": 4, "molecules_per_nm2": 2.8, "height_Å": 4.8, "bonds_to_the_face": {"Si–O": {"for_each_molecule": 1.0, "mean_Å": 1.65}}, "hydrogen_bonds": {"its O–H to the face's O": {"for_each_molecule": 0.5, "mean_Å": 2.04}}, "share_of_the_face_hidden_from_above": 0.89, "widest_opening_from_above_Å": 2.5, "widest_opening_with_one_missing_Å": 3.5, "face's_protons_left_in_the_cell": {"O–H": 2}, "energy_of_adding_the_first_eV": {"r²SCAN+rVV10": -1.05, "rev-vdW-DF2": -0.99, "optB88-vdW": -1.16, "HSE06-D3(BJ)": -1.14, "ωB97M-V": -1.03, "spread": "0.17 eV (16%)"}, "loss_by_heat": {"equation": "C₄H₁₁O₃Si* + H* → Si(nBu)(OH)₃", "doubts": ["Some of these results are doubtful; see the notes after them."], "reaction_energy_with_the_by_product_in_the_gas_eV": {"r²SCAN+rVV10": 3.05, "rev-vdW-DF2": 2.75, "optB88-vdW": 3.1, "HSE06-D3(BJ)": 3.12, "ωB97M-V": 3.02, "spread": "0.37 eV (12%)"}, "vibrations": "calculated", "notes_on_the_results": {"doubts": ["A stretch of its way has no located saddle, and a higher one may lie there.", "One of its bonds parts where no saddle was located, so its saddle is that of another stage."]}}, "loss_by_H₂": {"equation": "C₄H₁₁O₂Si* + H₂ → C₄H₁₂O₂Si + H*", "reaction_energy_with_the_by_product_in_the_gas_eV": {"r²SCAN+rVV10": 2.25, "rev-vdW-DF2": 2.11, "optB88-vdW": 2.45, "HSE06-D3(BJ)": 2.19, "ωB97M-V": 2.26, "spread": "0.34 eV (15%)"}, "vibrations": "calculated"}}}, "precursor_on_a_full_layer": {"Mo(110)": {"cell": "1.54 nm², with 240 atoms in the slab and its layer, 2×2 k-points and a cutoff of 540 eV", "doubts": ["Some of these results are doubtful; see the notes after them."], "whole_molecule": {"held_by": "the charge that it has traded with the surface, with no bond or hydrogen bond, going by distances", "shortest_distances_Å": {"its Cl to an inhibitor's H": 2.5}, "height_of_its_Mo_above_the_undisturbed_layer's_highest_heavy_atom_Å": 1.7, "bader_charge_of_the_bound_molecule_e": -0.73, "binding_energy_eV": {"r²SCAN+rVV10": -1.73, "rev-vdW-DF2": -1.39, "optB88-vdW": -1.65, "spread": "0.34 eV (20%)"}, "vibrations": "estimated", "desorption": {"log10_prefactor_per_second_at_400_C": 16.8, "log10_rate_constant_per_second": {"r²SCAN+rVV10": [1.6, 5.0, 7.1], "rev-vdW-DF2": [4.8, 7.5, 9.2], "optB88-vdW": [2.4, 5.6, 7.6], "spread": [3.2, 2.5, 2.1]}}}, "fastest_reaction_by_r²SCAN+rVV10_at_400_C": {"equation": "[C₄H₁₁O₃Si]H* + MoCl₅ → [C₄H₁₁O₃Si]MoCl₄* + HCl, where the inhibitor's group is in square brackets", "doubts": ["Some of these results are doubtful; see the notes after them."], "sort": "an attack at the inhibitor's own O–H", "lengths_at_its_top_Å": {"O–H, parting": 1.96, "H–Cl, forming": 1.31, "Mo–O, forming": 1.94}, "reaction_energy_with_the_by_product_in_the_gas_eV": {"r²SCAN+rVV10": -0.54, "rev-vdW-DF2": -0.18, "optB88-vdW": -0.5, "spread": "0.36 eV (67%)"}, "vibrations": "estimated", "log10_prefactor_per_second_at_400_C": 12.0, "notes_on_the_results": {"doubts": ["Its saddle wasn't followed down to the reactants and the products.", "Its product has a MoSiC₄H₁₁O₃Cl₄ with no bond to the face or the layer. Whether that would stay wasn't calculated.", "In the learned potential its products didn't keep the equation's bonds while they lay together on the surface, so only their energy apart is given.", "The search met a form of the layer that lies 0.82 eV below the one that it was given, and its energies count from that."]}}, "notes_on_the_results": {"doubts": ["The bound precursor is partly or wholly an ion, with no bond to the face or the layer. Such ions repel, so this binding holds only for about one to a cell, and doesn't show that they would fill the sites. No hybrid checked that transfer of charge, which semilocal functionals tend to overstate.", "The search met a form of the layer that lies 0.82 eV below the one that it was given, and its energies count from that."]}}, "SiO₂": {"note": "These take the layer as given, though r²SCAN+rVV10 doesn't show it to stay at 550 °C.", "cell": "1.45 nm², with 169 atoms in the slab and its layer, 1×1 k-points and a cutoff of 540 eV", "not_searched": ["The clean face's reaction MoCl₅ → MoCl₄* + Cl* wasn't searched here."], "whole_molecule": {"held_by": "bonding of its Mo to an inhibitor's O", "shortest_distances_Å": {"its Mo to an inhibitor's O": 2.22}, "height_of_its_Mo_above_the_undisturbed_layer's_highest_heavy_atom_Å": -0.2, "bader_charge_of_the_bound_molecule_e": -0.1, "binding_energy_eV": {"r²SCAN+rVV10": -1.09, "rev-vdW-DF2": -0.92, "optB88-vdW": -1.23, "HSE06-D3(BJ)": -1.14, "spread": "0.31 eV (28%)"}, "vibrations": "estimated", "desorption": {"log10_prefactor_per_second_at_400_C": 17.4, "log10_rate_constant_per_second": {"r²SCAN+rVV10": [7.0, 9.4, 10.8], "rev-vdW-DF2": [8.7, 10.7, 11.9], "optB88-vdW": [5.7, 8.3, 10.0], "HSE06-D3(BJ)": [6.6, 9.0, 10.5], "spread": [3.0, 2.4, 1.9]}}}, "fastest_reaction_by_r²SCAN+rVV10_at_400_C": {"equation": "[C₄H₁₀O₂Si]H* + MoCl₅ → [C₄H₁₀O₂Si]MoCl₄* + HCl, where the inhibitor's group is in square brackets", "doubts": ["Some of these results are doubtful; see the notes after them."], "sort": "an attack at the inhibitor's own O–H", "lengths_at_its_top_Å": {"O–H, parting": 1.29, "H–Cl, forming": 1.49, "Mo–O, forming": 1.98}, "reaction_energy_with_the_by_product_in_the_gas_eV": {"r²SCAN+rVV10": -0.36, "rev-vdW-DF2": -0.24, "optB88-vdW": -0.5, "HSE06-D3(BJ)": -0.48, "spread": "0.26 eV (72%)"}, "desorption_barrier_of_the_by_product_eV": {"r²SCAN+rVV10": 0.33, "rev-vdW-DF2": 0.27, "optB88-vdW": 0.37, "HSE06-D3(BJ)": 0.22, "spread": "0.15 eV (45%)"}, "vibrations": "calculated and estimated", "log10_prefactor_per_second_at_400_C": 13.2, "notes_on_the_results": {"doubts": ["Its saddle wasn't followed down to the reactants and the products."]}}, "other_reactions": [{"equation": "O–H* + MoCl₅ → O–MoCl₄* + HCl", "r²SCAN+rVV10": {"reaction_energy_with_the_by_product_in_the_gas_eV": 0.13}}]}}, "precursor_on_a_layer_with_one_molecule_missing": {"Mo(110)": {"cell": "1.54 nm², with 221 atoms in the slab and its layer, 2×2 k-points and a cutoff of 540 eV", "doubts": ["Some of these results are doubtful; see the notes after them."], "not_searched": ["The products of an attack at the O that anchors the inhibitor, with a ligand going to the face's Mo didn't keep their bonds as DFT relaxed them."], "whole_molecule": {"held_by": "the charge that it has traded with the surface, with no bond or hydrogen bond, going by distances", "shortest_distances_Å": {"its Cl to an inhibitor's H": 2.67}, "height_of_its_Mo_above_the_undisturbed_layer's_highest_heavy_atom_Å": 0.7, "bader_charge_of_the_bound_molecule_e": -0.85, "binding_energy_eV": {"r²SCAN+rVV10": -2.05, "rev-vdW-DF2": -1.48, "optB88-vdW": -1.74, "spread": "0.57 eV (28%)"}, "vibrations": "estimated", "desorption": {"log10_prefactor_per_second_at_400_C": 16.8, "log10_rate_constant_per_second": {"r²SCAN+rVV10": [-1.6, 2.6, 5.2], "rev-vdW-DF2": [4.0, 6.9, 8.7], "optB88-vdW": [1.5, 4.9, 7.1], "spread": [5.6, 4.3, 3.5]}}}, "note_on_the_rates": "They take the molecule to wait as the bound ion, whose coverage isn't known. An empty site's rate, which is an upper limit, has a log10 of 0.3 at 400 °C in r²SCAN+rVV10.", "notes_on_the_results": {"doubts": ["A proton of the surface has already moved in the bound state, from which no path was searched, so a barrier from it is an upper limit, and a rate that waits on it a lower one.", "The bound precursor is partly or wholly an ion, with no bond to the face or the layer. Such ions repel, so this binding holds only for about one to a cell, and doesn't show that they would fill the sites. No hybrid checked that transfer of charge, which semilocal functionals tend to overstate.", "The search met a form of the layer that lies 1.27 eV below the one that it was given, and its energies count from that.", "Other bonds changed too, or an inhibitor was pushed up, and the energies include that."]}}, "SiO₂": {"note": "These take the layer as given, though r²SCAN+rVV10 doesn't show it to stay at 550 °C.", "cell": "1.45 nm², with 152 atoms in the slab and its layer, 1×1 k-points and a cutoff of 540 eV", "not_searched": ["The clean face's reaction MoCl₅ → MoCl₄* + Cl* wasn't searched here."], "whole_molecule": {"held_by": "bonding of its Mo to an inhibitor's O, hydrogen bonding of its Cl to the face's H and hydrogen bonding of its Cl to an inhibitor's H", "shortest_distances_Å": {"its Cl to an inhibitor's H": 2.46, "its Cl to the face's H": 2.1, "its Mo to an inhibitor's O": 2.2}, "height_of_its_Mo_above_the_undisturbed_layer's_highest_heavy_atom_Å": -1.6, "bader_charge_of_the_bound_molecule_e": -0.09, "binding_energy_eV": {"r²SCAN+rVV10": -1.4, "rev-vdW-DF2": -1.21, "optB88-vdW": -1.54, "HSE06-D3(BJ)": -1.45, "spread": "0.33 eV (24%)"}, "vibrations": "estimated", "desorption": {"log10_prefactor_per_second_at_400_C": 18.7, "log10_rate_constant_per_second": {"r²SCAN+rVV10": [5.5, 8.4, 10.3], "rev-vdW-DF2": [7.3, 9.8, 11.4], "optB88-vdW": [4.2, 7.4, 9.5], "HSE06-D3(BJ)": [5.0, 8.0, 10.0], "spread": [3.1, 2.4, 1.9]}}}, "other_reactions": [{"equation": "O–H* + MoCl₅ → O–MoCl₄* + HCl", "r²SCAN+rVV10": {"reaction_energy_with_the_by_product_in_the_gas_eV": 0.1}}]}}, "comparison": {"about": "These are calculated steps on ideal slabs, and no forecast of whether or where a film grows, even where the methods agree. A rule that we built on such steps called 22 of 50 published cases of selective deposition rightly (44%), where always saying “no selectivity” gets 25. What follows comes from the same states as the rates above. The precursor's uptake is how often an empty site gains it for at least a second. Where the bound molecule stays that long, every collision is assumed to count, less any that a calculated saddle before that state turns back. Otherwise it's the collisions times the chance of its likeliest reaction that leaves its central atom there. It has a range where a product can fall back or carry that atom off, or where the whole molecule, if it ignored its neighbours, would fill most sites but leaves within a second, as the further step that uses that state up takes a second or no time. Where r²SCAN+rVV10 has a by-product leave within that second, its calculated exit is the further step, and gives no range. By our own criterion the inhibitor stays where a lone molecule takes the layer's form within 100 s at 100 Pa, and then can't return to the gas within a second. A form that loses an H to a metal, or an acidic one to a bare metallic nitride's N or a metal's adsorbed O (whose hop to the metal is assumed), stays instead unless it's over 0.2 eV uphill in free energy, with that H adsorbed or gone as H₂ at 0.1 Pa, and always where we lack the H's energy. The layer is then taken to be complete, unless heat removes one of its molecules, or takes one over the top of a scission on a metal (other than a β hydrogen's), within a second, which may only thin it, and the precursor then has no rate. Nor has it where a form that wouldn't last crosses such a top, or loses one of two fragments other than H, sooner than it returns to the gas. Otherwise, where no form stays the surface is taken to be clean, though a few molecules may still break there, and where only another form does, whose layer wasn't calculated, the precursor has no rate. A layer is full by our own cut-off on what a further molecule gains, and a missing molecule's site is as it was before the inhibitor came. Further bonds, cross-links and reactions of a molecule's leftover ligands are left out, and only a few sorts of loss were searched. A form that has given off a by-product is assumed not to return, though on a hydroxylated oxide it might, by taking a neighbouring OH's proton.", "the_inhibitor's_fate": {"Mo(110)": {"r²SCAN+rVV10": ["stays", "stays", "stays"], "rev-vdW-DF2": ["stays", "stays", "stays"], "optB88-vdW": ["stays", "stays", "stays"]}, "SiO₂": {"r²SCAN+rVV10": ["stays", "stays", "thins or decomposes"], "rev-vdW-DF2": ["reacts too slowly to stay", "reacts too slowly to stay", "reacts too slowly to stay"], "optB88-vdW": ["stays", "stays", "thins or decomposes"], "HSE06-D3(BJ)": ["stays", "stays", "reacts too slowly to stay"], "ωB97M-V": ["reacts too slowly to stay", "reacts too slowly to stay", "reacts too slowly to stay"]}}, "log10_of_the_precursor's_uptake_on_Mo(110)_over_that_on_SiO₂": {"without the inhibitor": {"r²SCAN+rVV10": [1.0, 2.2], "rev-vdW-DF2": [2.0, 2.5, 2.8], "optB88-vdW": [0.0, 0.4, 1.0]}}, "at_400_C": {"the inhibitor": "By r²SCAN+rVV10, on Mo(110) the inhibitor stays, and on SiO₂ it stays. On Mo(110) each of its molecules keeps a reactive group on its Si, whose further reactions are left out. On SiO₂ heat removes a better-held molecule of the layer in very roughly 10^1 s (C₄H₁₁O₃Si* + H* → Si(nBu)(OH)₃, +3.0 eV). What that leaves can differ from the calculated gap. On SiO₂ one more molecule would still lower the free energy, by about 0.3 eV, so a real layer may be denser, and may block better. On SiO₂ each of its molecules keeps a reactive group on its Si, whose further reactions are left out. By rev-vdW-DF2 and ωB97M-V, on SiO₂ it reacts too slowly to stay. The film's own surface is like Mo(110), so in this model further doses of the inhibitor would fare on the film as they do there.", "without the inhibitor": "By r²SCAN+rVV10, on Mo(110) the precursor binds by 6.8 eV and stays, and is assumed to be taken up at every collision, which is an upper limit, as any barrier on its way in is left out. On SiO₂ the precursor is taken up by reacting (O–H* + MoCl₅ → O–MoCl₄* + HCl), at about 10^2 s⁻¹. On SiO₂ that reaction may have an easier way than the one that is given, so the rate may be too low. Its calculated uptake is at least tenfold faster on Mo(110) by r²SCAN+rVV10 and rev-vdW-DF2, but within tenfold on the two by optB88-vdW. It's over 1 s⁻¹ on both by all 3 methods."}}, "run_times": {"about": "Measured hours of all the calculations that this pair draws on, most of which other records share. A card is a GPU.", "programs": ["dft", "dft", "PET-MAD-S 1.6.0", "dft-python", "simple-dftd3 1.7"], "r²SCAN+rVV10": {"core_hours": 3852.28}, "rev-vdW-DF2": {"core_hours": 332.18}, "optB88-vdW": {"core_hours": 273.16}, "HSE06-D3(BJ)": {"core_hours": 96.9, "card_hours": 0.07}, "ωB97M-V": {"core_hours": 172.64, "card_hours": 0.02}, "searches, and other runs": {"core_hours": 1169.67, "card_hours": 0.3}}}